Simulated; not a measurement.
{"formula": "Tl2HgPu3O12", "space_group": "P-1", "property": "magnetic ground state among collinear orders", "method": {"name": "r²SCAN+U (U = 1 eV on Pu)", "program": "dft", "known_error": "Our tests don't give its error for the magnetic order of a compound of Np or Pu, and it can choose the wrong order, or give one to a crystal that really has none."}, "notes": ["The moments are spins alone, and a site's is that within a sphere whose radius is about 0.4 of its atom's shortest bond.", "A label such as Pu2 counts that element's sites, in the structure's order.", "The values with spin–orbit coupling rest on a further run, with no atom moved and the spins started along c. All the others leave it out. A small change in an actinide's spin doesn't show that the coupling matters little.", "The moments on plutonium are the spins alone, without the orbital moment, which opposes the spin and is usually as large or larger. The real moments on plutonium, and their order, may be quite different, or they may vanish.", "With spin–orbit coupling a gap in r²SCAN+U is usually too narrow, so it needn't be nearer the real one than the gap without.", "With a U, an order of the f orbitals can distort a crystal far more than it really does."], "caution": "Some of these results are doubtful; see the notes after them.", "values": {"magnetic_order": "ferrimagnetic", "kind_of_order_is_decided_in_this_method": false, "net_moment_μB_per_formula_unit": 2.0, "magnetisation_T": 0.072, "site_moments_μB": {"Pu2": 1.08, "Pu1": 1.64, "Pu3": -1.21, "O3": -0.11, "O5": 0.06, "O6": 0.05, "O4": 0.08, "O1": -0.06, "O2": -0.1}, "with_spin_orbit": {"sizes_of_spin_moments_μB": {"Pu": {"from": 1.04, "to": 1.5}}, "net_spin_moment_μB_per_formula_unit": 1.87}, "without_it_on_the_same_k_points": {"sizes_of_spin_moments_μB": {"Pu": {"from": 1.08, "to": 1.64}}, "net_spin_moment_μB_per_formula_unit": 2.0}, "list_of_orders": [{"order": "spins opposed in none of the Pu1–Pu2 pairs at 3.95 Å, all of the Pu1–Pu3 pairs at 3.99 Å, all of the Pu2–Pu3 pairs at 4.00 Å, none at 6.19 Å and all of the Pu1–Pu2 pairs at 6.43 Å", "energy_meV_per_magnetic_atom": -3.1}, {"order": "the ground state's order (spins opposed in none of the Pu1–Pu2 pairs at 3.95 Å, all of the Pu1–Pu3 pairs at 3.99 Å, all of the Pu2–Pu3 pairs at 4.00 Å, all at 6.19 Å and none of the Pu1–Pu2 pairs at 6.43 Å)", "energy_meV_per_magnetic_atom": -2.6}, {"order": "spins opposed in none of the Pu1–Pu2 pairs at 3.95 Å, half of the Pu1–Pu3 pairs at 3.99 Å, half of the Pu2–Pu3 pairs at 4.00 Å, half at 6.19 Å and all of the Pu1–Pu2 pairs at 6.43 Å", "energy_meV_per_magnetic_atom": -1.5}, {"order": "parallel spins", "energy_meV_per_magnetic_atom": 0}]}, "structure": {"cell": {"a": 7.277, "b": 7.463, "c": 7.629, "alpha": 63.1, "beta": 64.7, "gamma": 65.73}, "sites": [["Tl", "2i", 0.4663, 0.3389, 0.2901], ["Hg", "1a", 0, 0, 0], ["Pu", "1b", 0, 0, 0.5], ["Pu", "1c", 0, 0.5, 0], ["Pu", "1d", 0.5, 0, 0], ["O", "2i", 0.0246, 0.5806, 0.1736], ["O", "2i", 0.0994, 0.165, 0.5222], ["O", "2i", 0.1149, 0.738, 0.7604], ["O", "2i", 0.3148, 0.9597, 0.8798], ["O", "2i", 0.32, 0.9025, 0.2731], ["O", "2i", 0.3313, 0.2957, 0.9791]], "relaxed_in": "r²SCAN+U (U = 1 eV on Pu)", "starting_structure": "a calculated one from the Alexandria database"}, "ground_state": {"method": "r²SCAN+U", "program": "dft", "energy_above_hull_meV_per_atom": 196}, "notes_on_the_results": {"notes": ["By their coarse meshes of k-points, the list's energies can be several meV off.", "The crystal's relaxation began in space group R-3m with 18 atoms in the primitive cell, and didn't keep that symmetry.", "The magnetic order is undecided, since the lowest states are too close to rank with confidence. One of them has opposed spins and no net moment, and the values are for another. Spins are parallel out to 3.95 Å, and opposed in all of the Pu1–Pu3 pairs at 3.99 Å and in all of the Pu2–Pu3 pairs at 4.00 Å. The pairs that O bridges at over 140° are Pu–O–Pu at 4.00 Å (141 to 143°), all opposed.", "This is the lowest state found from 21 collinear starts. The list's distances and energies, per Pu, are from rougher runs with fewer k-points, on the structure relaxed from parallel spins. With the two compared states relaxed and with the full k-points, this state lies 2.4 meV per Pu below parallel spins. The order that is lowest in the list ends 0.1 meV per Pu above this one. The list leaves out further states, from −1.2 up.", "The electrons with a U may settle in several states, and this is the lowest that a search found in this cell. The orbitals with a U have less symmetry than the starting structure, and the atoms were free to follow."]}}